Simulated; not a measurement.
{"formula": "CsGdMnTe3", "space_group": "Cmcm", "property": "electric field gradients and quadrupole couplings", "method": {"name": "r²SCAN+rVV10", "program": "dft", "known_error": "In our tests on 74 crystals, none a known magnet or with a U, 83 quadrupole couplings lay typically 10% from the measured ones, but small ones can be far off, and in four salts with nearly degenerate d orbitals Fe's Mössbauer splittings were mostly 1.6 to 3 times too large."}, "notes": ["The gradients are for atoms at rest. Vzz is the tensor's principal value of largest size. A coupling is the size of eQVzz/h, for the isotope's tabulated quadrupole moment Q (Stone, IAEA, INDC(NDS)-0833, 2021). A site's number counts its element's sites in the structure's order.", "Spin–orbit coupling is left out, which can move the gradients at and beside Gd and Te. In our tests it moved some heavy elements' by next to nothing, and Bi's in Bi₂Se₃ by over half.", "The gradient at Gd is less sure than the known error says: in our tests on three metals, Gd's was 0.4 to 1.6 times the measured one.", "The gradients are those of the magnetic state, whose order, uneven filling of the orbitals or slight distortion can give a site a gradient or an asymmetry that the structure's symmetry forbids. Where it makes a site's atoms differ, the largest is given. An NQR line leaves out the hyperfine field of that order, which would split it.", "The remaining notes are on the crystal's structure and ground state.", "Without a U, the gap in r²SCAN+rVV10 of a compound with moments on an open d shell can be several times too narrow.", "With spin–orbit coupling a gap in r²SCAN+rVV10 is usually too narrow, so it needn't be nearer the real one than the gap without.", "r²SCAN+rVV10 can choose the wrong magnetic order, or give one to a crystal that really has none."], "caution": "The crystal's structure or ground state is in some doubt; see the notes after the results.", "structure": {"cell": {"a": 4.459, "b": 16.682, "c": 11.789}, "sites": [["Cs", "4c", 0, 0.2568, 0.25], ["Gd", "4a", 0, 0, 0], ["Mn", "4c", 0, 0.5399, 0.25], ["Te", "4c", 0, 0.942, 0.25], ["Te", "8f", 0, 0.3754, 0.5555]], "relaxed_in": "r²SCAN+rVV10", "starting_structure": "a calculated one from the Open Quantum Materials Database"}, "values": {"sites": {"Cs": {"Vzz_1e21_V_per_m2": 3.31, "asymmetry": 0.37, "isotope": "133Cs", "quadrupole_coupling_size_MHz": 0.275, "highest_NQR_line_MHz": 0.058}, "Gd": {"Vzz_1e21_V_per_m2": 4.85, "asymmetry": 0.06, "isotope": "155Gd", "quadrupole_coupling_size_MHz": 149, "highest_NQR_line_MHz": 74.5}, "Mn": {"Vzz_1e21_V_per_m2": -2.48, "asymmetry": 0.07, "Vzz_axis": "along c", "isotope": "55Mn", "quadrupole_coupling_size_MHz": 19.8, "highest_NQR_line_MHz": 5.94}, "Te1": {"Vzz_1e21_V_per_m2": 7.62, "asymmetry": 0.18}, "Te2": {"Vzz_1e21_V_per_m2": 9.68, "asymmetry": 0.09}}}, "ground_state": {"method": "r²SCAN+rVV10", "program": "dft", "energy_above_hull_meV_per_atom": 0, "magnetic_order": "antiferromagnetic"}, "notes_on_the_results": {"notes": ["Among the atoms of Mn, Vzz lies along 2 different directions.", "By Löwdin's projections, Mn's d orbitals hold 5.40 electrons, and dxy + dx²−y² − (dxz + dyz)/2 − dz² is −0.03, with z along the axis of Vzz. These counts move charge from anions to cations, so they compare only between sites with like neighbours, and to about 0.03 electron. A positive imbalance makes Vzz more positive, but uneven p orbitals, which aren't counted, often outweigh it.", "The remaining notes are on the crystal's structure and ground state.", "In its magnetic order, a distortion shifts atoms by up to 0.01 Å, which is averaged out in the structure that is given.", "The ground state's band edges weren't searched for again with spin–orbit coupling, so its gap with that may be too wide."]}, "run_times": {"this_property": ["r²SCAN+rVV10 single point with electric field gradients (24 atoms, 48 k-points, spin-polarised): 3.3 min on 16 vCPUs (AMD EPYC).", "r²SCAN+rVV10 single point (24 atoms, 48 k-points, spin-polarised): 7.9 min on 16 vCPUs (Intel Xeon).", "Together these used 3.0 vCPU-hours."]}}